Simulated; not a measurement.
{"film": "amorphous In–Zn oxide (In:Zn = 1:2)", "defect": "one H in an oxygen vacancy", "method": "Plane-wave PAW DFT in VASP 6.6.1, with the potentials In_d, Ga_d_GW, Zn, O and H, at 450 eV, in a periodic amorphous cell of about 72 metal atoms, made self-consistent at the one k-point (¼, ¼, ¼). Each run begins with a rough one in PBEsol, which in a charged cell gives a BRMIX warning, as it starts from neutral atoms. Every run is a single point at a structure that r²SCAN relaxed in our DFT code, in a cell that a learned potential had quenched. A defect's structure is a minimum from a search about one site. It needn't be the lowest there, nor its charge the stable one. The cell has one defect for about 100 O, and a uniform background cancels any charge. Its O are matched to the perfect film's by the least movement, which also names any vacant site, and a distance from the defect is from the nearest of that site and its H. r²SCAN and LAK are meta-GGAs, and HSE06 is a screened hybrid. A shift is a core electron's binding energy, as XPS sees it, less its element's mean in the perfect cell. An initial-state shift has no hole, and is that of the depth of r²SCAN's 1s level, for the metals too. A shift with the hole comes from the cost in total energy of taking an electron from one atom's O 1s, In 3d, Ga 2p or Zn 2p shell and out of the cell, while the valence electrons relax, without spin, and the atoms and the other core electrons are held. That cost less the 1s level's depth is set against its mean over eight O, or two atoms of that metal, drawn at random from the perfect cell, and the difference is added to the initial-state shift. A defect's cell is aligned with the perfect one on the levels of the half of the atoms that lie furthest from the defect. The atoms described are any hydroxyl's O, the nearest metal to any H on metal and, where electrons are trapped, the nearby metal or pair of metals whose spheres gain most s electrons in r²SCAN. Beside an H, those must also match the metals that hold the electrons in our DFT code. If that leaves no O or no metal, the most changed one is added, which is that within 4 Å whose 1s level the defect moves most, up or down. In, Ga and Zn count as bonded to O within 2.65, 2.35 and 2.5 Å, and to H within 2.45, 2.2 and 2.25, and H to O within 1.3.", "film's_making": "The film is modelled by 7 cubic, periodic and stoichiometric cells of 156 atoms, with no surface and no hydrogen of their own. A learned potential cooled each from a melt, at 10 K/ps from 1,900 to 700 K, at no pressure. 1 more of this film's cells was dropped for beginning to crystallise. r²SCAN relaxed the cells to zero pressure, though a cube keeps a shear stress of about 1 GPa, and aged them: it put a vacancy (neutral, and +2) or a proton at each O, or a hydride beside each metal atom, relaxed, undid that and relaxed again, and kept any form that was over 0.04 eV lower with no O–O or metal–metal bond. A wider search can still find lower ones. A sputtered or ALD film isn't made so, and its structure may differ.", "known_errors": "An initial-state shift can have the wrong sign beside a defect: in our first 450 or so defects, r²SCAN's hole added 0.4 to 1.0 eV at a hydroxyl, and took 0.3 to 1.0 eV from a metal with trapped electrons, 0.2 ± 0.1 from a hydride's metal and 0.1 ± 0.2 from an O beside a vacancy. Beside a charged defect that was alone, with no free carriers, the shifts would be roughly 0.2 eV higher for each positive charge and lower for each negative one, which can be 100% of them, and that isn't added. The few drawn atoms leave the zero of the shifts with a hole unsure by about 0.04 eV, or 8% of a shift of 0.5 eV. In five defects' cells, a cutoff of 600 eV or four k-points moved r²SCAN's shifts by at most 0.01 eV, or 2% of their mean size. Between gases, such shifts were within about 5% of those of PySCF with all electrons, though each metal had only two or three gases. No larger cell was tried, and no second code has repeated a film.", "lab_check": "Against hydroxyls' measured O 1s shifts in eight crystalline hydroxides and oxyhydroxides, r²SCAN's were 14% (0.16 eV) off on average, mostly too small, which passes our bar of 25%. LAK's and HSE06's were 12% off. In amorphous InGaZnO₄, ZnGa₂O₄ and ZnAl₂O₄, seven separations of O 1s from a metal's line, less the same in that metal's own oxide, were 92% (0.23 eV) off in r²SCAN, which misses that bar, though the sources themselves scatter by 0.1 to 0.3 eV. The shifts of metal–metal bonds in GaSe and InSe had the right sign and were 33% too small, but are too few for a test. No shift at a vacancy or a hydride was checked.", "series": "XPS shifts: single H atoms in oxygen vacancies in amorphous In–Zn oxide (In:Zn = 1:2)", "cell": {"name": "cell 4, site 146", "atoms_with_no_defect": "In24 Zn48 O84", "side_Å": 12.48, "film's_density_g/cm³": 6.17}, "charge": "+1", "hydrogen_is": "H on metal", "metals_about_the_vacant_site_in_the_perfect_film": "In2Zn", "atoms_within_4_Å_of_the_defect_or_described_below,_by_their_numbers_in_this_cell,_xyz_in_Å": "the vacant site: 0.21 -0.17 -0.35; H 155: 0.00 0.00 0.00; Zn 66: 1.09 1.10 0.54; In 13: -1.44 0.60 -1.07; In 20: 0.49 -2.37 0.34; O 138: -1.21 -2.21 -0.85; O 127: 2.38 1.57 -0.82; O 92: 2.47 -1.87 -0.32; O 128: 1.91 0.48 2.16; O 153: -0.27 1.76 -2.54; O 136: -2.92 -0.28 0.37; O 145: 0.63 2.83 1.28; In 17: 3.28 -0.24 -1.41; O 115: 0.61 -2.20 2.41; O 82: -2.34 2.42 -0.50; O 116: -2.27 -0.37 -2.75; Zn 27: 1.76 1.90 -2.71; Zn 32: -2.84 -0.79 2.21; Zn 67: -1.12 3.53 0.56; O 142: 2.51 0.29 -3.35; Zn 70: -3.20 -2.09 -0.45; In 8: -1.47 -2.48 -2.93; O 77: -0.01 -1.51 -4.02; Zn 51: 1.89 -1.49 -3.70; Zn 42: 1.96 -1.02 3.32", "atoms": [{"line": "O 1s of atom 138", "is": "the most changed O within 4 Å", "neighbours_(and_how_many_O_each_metal_has)": "Zn at 2.03 Å (4 O), In at 2.09 Å (4 O), In at 2.11 Å (5 O)", "from_the_defect_Å": 2.53, "in_the_perfect_film": "Zn at 1.96 Å (4 O), In at 2.07 Å (5 O), In at 2.14 Å (5 O)", "moved_from_there_Å": 0.45, "initial-state_shift_in_r²SCAN_eV": 0.43, "of_which_the_change_from_the_perfect_film_eV": 0.58, "shift_with_the_hole_eV": {"r²SCAN": 0.35, "LAK": 0.38, "HSE06": 0.41}}, {"line": "Zn 2p of atom 66", "is": "the nearest metal to an H on metal", "neighbours": "O at 1.92, 1.93 and 1.94 Å; H at 1.64 Å; nearest metal In at 2.92 Å", "from_the_defect_Å": 1.64, "in_the_perfect_film": "O at 1.88, 1.94, 1.95 and 1.96 Å; nearest metal In at 2.87 Å", "moved_from_there_Å": 0.13, "initial-state_shift_in_r²SCAN_eV": 0.63, "of_which_the_change_from_the_perfect_film_eV": 1.07, "shift_with_the_hole_eV": {"r²SCAN": 0.29, "LAK": 0.23, "HSE06": 0.3}}], "other_atoms_within_4_Å": {"columns": "the atom (and its neighbours), its distance from the defect in Å, its initial-state shift in r²SCAN, and the change in that from the perfect film, in eV", "rows": ["In 13 (4 O and 1 H, was 5 O) 1.89 0.69 0.75", "In 20 (4 O and 1 H, was 5 O) 2.33 0.68 0.65", "O 127 (InZn3) 2.82 0.06 0.13", "O 92 (In2Zn2) 2.83 0.46 0.28", "O 128 (InZn3) 2.93 -0.41 0.10", "O 153 (InZn3) 2.95 0.08 0.20", "O 136 (InZn3) 2.96 0.37 0.09", "O 145 (InZn3) 3.17 -0.14 -0.01", "In 17 (5 O) 3.25 -0.12 -0.14", "O 115 (InZn3) 3.33 0.50 0.34", "O 82 (InZn3) 3.41 0.38 -0.04", "O 116 (In2Zn2) 3.46 0.37 0.27", "Zn 27 (4 O) 3.50 -0.18 0.03", "Zn 32 (4 O, was 3 O) 3.69 0.57 -0.11", "Zn 67 (4 O) 3.75 0.04 -0.05", "O 142 (InZn2, was In2Zn2) 3.81 -0.09 -0.20", "Zn 70 (4 O) 3.84 0.45 0.33", "In 8 (5 O) 3.85 0.38 0.16", "O 77 (In2Zn, was In2Zn2) 3.92 0.10 0.00", "Zn 51 (4 O) 3.97 0.06 -0.12", "Zn 42 (4 O) 3.99 -0.08 0.13"]}, "initial-state_shifts_in_r²SCAN_of_the_cell's_83_O": {"mean_change_from_the_perfect_film_of_the_12_within_4_Å_eV": 0.15, "greatest_eV": {"here": 0.61, "at_the_same_sites_in_the_perfect_film": 0.56}, "number_over_+0.8_eV": {"here": 0, "at_the_same_sites_in_the_perfect_film": 0}}, "rough_addition_to_the_shifts_beside_the_defect_if_it_were_alone,_with_no_background_or_free_carriers,_as_a_point_charge_in_the_film's_calculated_static_permittivity_eV": 0.19, "mean_seconds_for_one_hole_on_16_vCPUs,_with_the_last_two_starting_from_r²SCAN's_orbitals": {"the start in PBEsol": 218, "r²SCAN": 351, "LAK": 420, "HSE06": 2072}, "run_times": ["r²SCAN ground state, with core levels and field gradients, in VASP, 2 runs (156 atoms): 523 to 675 s each on 16 vCPUs (AMD EPYC).", "single points with a core hole in r²SCAN, then LAK, then HSE06, in VASP, 2 runs (156 atoms): 2,542 to 3,584 s each on 16 vCPUs (AMD EPYC, Intel Xeon).", "LAK ground state, with core levels and field gradients, in VASP (156 atoms): 1,558 s on 16 vCPUs (Intel Xeon).", "HSE06 ground state, with core levels and field gradients, in VASP (156 atoms): 2,573 s on 16 vCPUs (Intel Xeon)."]}